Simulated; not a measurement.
{"formula": "BaTiV2O8", "space_group": "P-3m1", "property": "lattice thermal conductivity", "of": {"temperature_K": 300}, "method": {"name": "harmonic phonons by finite displacements in r²SCAN", "program": "Our DFT code for the forces and phonopy 4.13 for the interpolation, with our own scripts for the force constants and sums", "known_error": "In our tests of r²SCAN, 11 of 136 crystals with a measured structure had an imaginary mode, and in 7 crystals whose lowest mode was at 20i to 73i cm⁻¹, VASP's lay within 9 cm⁻¹ of it."}, "notes": ["The remaining notes are on the crystal's structure and ground state.", "In our tests on thirteen oxides of pentavalent V, the gap in r²SCAN was from 13% narrower than the measured one to 30% wider, and more often wider."], "caution": "Some of these results are doubtful; see the notes after them.", "structure": {"cell": {"a": 5.505, "c": 7.115}, "sites": [["Ba", "1a", 0, 0, 0], ["Ti", "1b", 0, 0, 0.5], ["V", "2d", "1/3", "2/3", 0.2603], ["O", "2d", "1/3", "2/3", 0.029], ["O", "6i", 0.1607, 0.8393, 0.3331]], "relaxed_in": "r²SCAN", "starting_structure": "a calculated one, made by putting other elements into a structure from the Materials Project or the Crystallography Open Database and relaxing it with the learned potential PET-OMat"}, "values": {"conductivity_W_per_m_K": null}, "ground_state": {"method": "r²SCAN", "program": "our DFT code", "energy_above_hull_meV_per_atom": 0, "magnetic_order": "none"}, "notes_on_the_results": {"notes": ["No conductivity was calculated, since the Boltzmann equation needs every phonon to be real.", "There are imaginary modes at 2 of the 4 wavevectors that were calculated. The lowest calculated mode is 35i cm⁻¹ at L. It has 62% of its kinetic energy on Ba and 34% on O, and moves the atoms mostly perpendicular to c. So the crystal would distort at 0 K, unless zero-point motion prevents it. Heat can make such a structure stable, which harmonic phonons can't show."]}, "run_times": {"this_property": ["Our DFT code, r²SCAN single point (12 atoms, 144 k-points): 11 s on 4 vCPUs (AMD EPYC).", "Our DFT code, r²SCAN single point, 41 runs: from 10 s (12 atoms, 144 k-points) to 41 s (24 atoms, 72 k-points) on 16 vCPUs (AMD EPYC), summing to 16 min.", "Our DFT code, r²SCAN DFPT permittivity and Born charges with their ground state (12 atoms, 100 k-points, further k-points of its own for the field's response): 12 s on 16 vCPUs (AMD EPYC).", "phonopy, phonon spectrum and thermal properties from given force constants (12 atoms): 4 s on 4 vCPUs (AMD EPYC).", "phonopy, phonon density of states from given force constants (12 atoms): 3 s on 4 vCPUs (AMD EPYC).", "Together these used 4.3 vCPU-hours."]}}